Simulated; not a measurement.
{"formula": "Ti2AlN", "space_group": "R-3m", "property": "relaxed structure and formation energy", "method": {"name": "r²SCAN", "program": "dft", "known_error": "On compounds other than oxides and halides in our tests, it missed measured formation enthalpies by 0.06 eV per atom and volumes by 1.6% on average. Its competing phases and elements may have used any of our builds. Put on one zero, their energies agreed within 0.13 meV per atom in nine of ten, but about one magnetic run in fifty ended in another state."}, "notes": ["A learned potential took the relaxation's first steps, and DFT finished it. No distortion of lower symmetry was looked for, except any that an order of spins or orbitals brings, so the crystal may be unstable against one.", "The hull is built from a list of measured and predicted phases of these elements, in the same method. Most of those were relaxed by a learned potential and then loosely by DFT, which in a few left the potential's cell as it was.", "In our tests the cohesive energies of 22 transition metals missed by 0.4 eV per atom on average, and a compound carries its elements' errors in proportion.", "The states at the Fermi level are averaged over about 0.1 eV.", "The formation energy is relative to ω-Ti (lower in r²SCAN than its usual form), fcc Al and N₂ molecules."], "structure": {"cell": {"a": 2.973, "c": 20.651}, "sites": [["Ti", "6c", 0, 0, 0.2231], ["Al", "3a", 0, 0, 0], ["N", "3b", 0, 0, 0.5]], "relaxed_in": "r²SCAN", "before_relaxation": {"source": "a calculated one from the Alexandria database", "space_group": "R-3m", "cell": {"a": 2.993, "c": 20.685}, "sites": [["Ti", "6c", 0, 0, 0.2231], ["Al", "3a", 0, 0, 0], ["N", "3b", 0, 0, 0.5]]}}, "values": {"formation_energy_eV_per_atom": -1.221, "energy_above_hull_meV_per_atom": 68, "cohesive_energy_eV_per_atom": 5.66, "band_gap_eV": 0.0, "states_at_fermi_level_per_eV_per_atom": 0.44, "unenhanced_sommerfeld_coefficient_mJ_per_K2_per_mol_of_atoms": 1.03, "density_g_per_cm3": 4.31, "volume_Å3_per_atom": 13.18, "magnetic_order": "none", "dimensions_of_bonding": 3, "is_polar": false, "nearest_neighbours_Å": {"Ti–N": 2.08, "Ti–Al": 2.85}, "neighbours": {"Ti": "3 N at 2.08 Å, 3 Al at 2.85 Å and 9 Ti (3 at 2.90 and 6 at 2.97 Å)", "Al": "6 Ti at 2.85 Å and 6 Al at 2.97 Å [cuboctahedron]", "N": "6 Ti at 2.08 Å [NTi₆ octahedron]"}, "lowest_mixture_of_other_formulas": [{"formula": "AlTi4N3", "space_group": "P6_3/mmc", "share_of_atoms": 0.5, "formation_energy_eV_per_atom": -1.639, "structure_is_from": "the Materials Project"}, {"formula": "Ti3AlN", "space_group": "Cmcm", "share_of_atoms": 0.312, "formation_energy_eV_per_atom": -1.087, "structure_is_by_analogy": true}, {"formula": "TiAl2", "space_group": "I4_1/amd", "share_of_atoms": 0.188, "formation_energy_eV_per_atom": -0.471, "structure_is_from": "the Materials Project"}], "energy_above_that_mixture_meV_per_atom": 27}, "measured": ["Measured on Ti2AlN (MAX phase, P63/mmc): Sommerfeld coefficient 1.48 mJ/(K²·mol of atoms) (low-temperature heat capacity).", "Measured on Ti2AlN (MAX phase, P63/mmc): band gap 0 eV (a metal, no gap).", "Measured on Ti2AlN (H phase, P63/mmc): density 4.3 g/cm³ (from X-ray lattice parameters).", "Measured on Ti2AlN (P63/mmc): density 4.3 g/cm³."], "notes_on_the_results": {"notes": ["Through its 3 N, Ti shares edges with 3 Ti, and corners with 9 Ti (Ti–N–Ti 92 to 180°). That count leaves out Al.", "The crystal lies 68 meV per atom above another structure of this formula, one from the Materials Project in space group P6_3/mmc. That structure has a formation energy of −1.288 eV per atom and 13.1 Å³ per atom, and is listed with 8 atoms in its primitive cell. On its own mesh of k-points, that structure's gap is zero in r²SCAN. The Materials Project or the COD lists a sample in that space group.", "No lower state came from starting with parallel or opposed spins."]}, "run_times": {"relaxation_and_ground_state": ["The learned potential PET-MAD, first guess at the structure, which DFT may not use (4 atoms): 12 s on 4 vCPUs (AMD EPYC).", "r²SCAN single point, 9 runs: from 5 s (4 atoms, 722 k-points, light settings) to 9 s (4 atoms, 722 k-points, spin-polarised, light settings) on 4 vCPUs (AMD EPYC), summing to 60 s.", "r²SCAN single point, 2 runs (8 atoms, 392 k-points, spin-polarised, light settings): 6 s each on 16 vCPUs (AMD EPYC).", "r²SCAN relaxation (4 atoms, 784 k-points, 6 steps): 9 s on 4 vCPUs (AMD EPYC).", "r²SCAN relaxation (4 atoms, 5,324 k-points, 5 steps): 11 s on 16 vCPUs (AMD EPYC).", "r²SCAN single point with band energies (4 atoms, 1,024 k-points, bands at 438 k-points): 8 s on 4 vCPUs (AMD EPYC).", "Together these used 12 vCPU-minutes."]}}